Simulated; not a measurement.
{"formula": "La2SiO4(CN2)", "space_group": "P-1", "property": "Bader charges", "method": {"name": "r²SCAN, with Bader's analysis of the density", "program": "our DFT code", "known_error": "In our tests on over 100 crystals, our DFT code's and VASP's mean charges of an element differed by 0.01 e in the median, and by about 0.3 e at most, in perchlorates, where our DFT code's match a calculation with all the electrons."}, "notes": ["A Bader charge is not an oxidation state: in a salt it's usually smaller, and in an alloy it also counts how the atoms share the space.", "Our own script averages the atoms' charges, and gives any maximum of the density on a bond between two like atoms of a non-metal or metalloid to those atoms.", "The remaining notes are on the crystal's structure and ground state.", "The gap in r²SCAN is typically 20 to 30% too narrow, by our tests."], "structure": {"cell": {"a": 6.55, "b": 6.817, "c": 6.833, "alpha": 86.99, "beta": 73.47, "gamma": 74.4}, "sites": [["La", "2i", 0.0471, 0.1785, 0.2148], ["La", "2i", 0.4376, 0.2658, 0.6721], ["Si", "2i", 0.4545, 0.7999, 0.8133], ["C", "2i", 0.0618, 0.6799, 0.3047], ["O", "2i", 0.2251, 0.9816, 0.8882], ["O", "2i", 0.3687, 0.1101, 0.3669], ["O", "2i", 0.3856, 0.6348, 0.697], ["O", "2i", 0.4158, 0.2734, 0.0182], ["N", "2i", 0.0228, 0.4325, 0.7601], ["N", "2i", 0.1382, 0.7988, 0.373]], "relaxed_in": "r²SCAN", "starting_structure": "a calculated one from the Open Quantum Materials Database"}, "values": {"mean_charges_e": {"La": 2.23, "Si": 3.3, "C": 1.73, "O": -1.57, "N": -1.6}, "mean_basin_volumes_Å3": {"La": 18.5, "Si": 2.8, "C": 6.6, "O": 15.2, "N": 16.8}}, "ground_state": {"method": "r²SCAN", "program": "our DFT code", "energy_above_hull_meV_per_atom": 0, "magnetic_order": "none"}, "run_times": {"this_property": ["Our DFT code, r²SCAN single point with Bader charges (20 atoms, 150 k-points): 24 s on 16 vCPUs (AMD EPYC)."]}}